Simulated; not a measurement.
{"formula": "KNa2TaO4", "space_group": "I-42m", "property": "spin–orbit splittings at the band edges", "method": {"name": "r²SCAN with spin–orbit coupling", "program": "dft", "known_error": "In our tests on 11 semiconductors with no atom heavier than tellurium, r²SCAN's split-off energies were typically 5% under the measured ones (in Carrier and Wei, arXiv:cond-mat/0403409), while its gaps are usually too narrow, and its spin splittings have had only one test against measurement (Sakano et al., arXiv:1205.3005)."}, "notes": ["The bands, and so the gap, were made self-consistent with spin–orbit coupling, with no atom moved.", "Coordinates of k are in the reciprocal axes of the conventional cell.", "The remaining notes are on the crystal's structure and ground state.", "In a wide-gap oxide of Ti, V, Nb, Ta, Mo or W, the gap in r²SCAN is typically 0 to 15% below the measured edge of absorption, by our tests."], "structure": {"cell": {"a": 5.856, "c": 7.474}, "sites": [["K", "2a", 0, 0, 0], ["Na", "4d", 0, 0.5, 0.25], ["Ta", "2b", 0, 0, 0.5], ["O", "8i", 0.1852, 0.1852, 0.3598]], "relaxed_in": "r²SCAN", "starting_structure": "a calculated one from the Alexandria database"}, "values": {"r²SCAN_gap_without_the_coupling_eV": 4.71, "r²SCAN_gap_with_the_coupling_eV": 4.7, "valence_top_at": "near k = (0.13, 0, 1)", "conduction_bottom_at": "Γ", "valence_spin_splitting_meV": 5, "valence_spin_splitting_coefficient_α_eV_Å": "under 0.05", "conduction_spin_splitting_meV": 0, "conduction_spin_splitting_coefficient_α_eV_Å": "under 0.05"}, "ground_state": {"method": "r²SCAN", "program": "dft", "energy_above_hull_meV_per_atom": 39, "magnetic_order": "none"}, "notes_on_the_results": {"notes": ["Without the coupling, neither edge is a threefold level that lies clear of the other bands, so no split-off energy is given.", "Spins at the valence edge: the band's two branches lie 5.0 meV apart. The edge lies 0.134 Å⁻¹ from the zone-boundary point k = (0, 0, 1), where time reversal makes them meet, and under 1 meV higher than the band there. Near that point they have no splitting that is linear in k, or one with a coefficient under 0.05 eV Å. The fit gives about 0.024, which is too small to be resolved here.", "Spins at the conduction edge: the band's two branches lie within 1 meV of each other. Near Γ they have no splitting that is linear in k, or one with a coefficient under 0.05 eV Å. The fit gives about 0.007, which is too small to be resolved here."]}, "run_times": {"this_property": ["r²SCAN+SOC single point with band energies (8 atoms, 75 k-points, with a search for the band edges over many further k-points): 12 s on 16 vCPUs (Intel Xeon)."]}}